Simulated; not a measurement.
{"formula": "HgCr2S4", "space_group": "Fd-3m", "property": "the optical frequencies, with the atoms that move in each", "method": {"name": "lattice dynamics at Γ, starting from the crystal as relaxed in rev-vdW-DF2", "program": "VASP 6.6.1", "run_in": "rev-vdW-DF2", "as_run": ["VASP calculated the vibrations at Γ from displacements in rev-vdW-DF2, for the relaxed crystal, in its magnetic order."], "in_general": "The harmonic frequencies at the zone centre of the primitive cell are calculated in the ground state's own method and magnetic order, for a metal or an insulator. They leave out the longitudinal shift, anharmonicity and the rest of the zone, so they can't show that a crystal is stable. Against 15 or more crystals' measurements, r²SCAN's and HSE06's highest frequency was typically 2 or 3% off, more if soft. Our DFT code gives the force constants, or VASP the forces on displaced atoms, from which our own scripts take them. The scripts impose the crystal's symmetry and the acoustic sum rule, and find the modes.", "caveats": ["The ground state's runs didn't search the filling of the open d or f shell, so a state of lower energy, perhaps with a gap, may have been missed."]}, "notes": ["VASP calculated the vibrations at Γ from displacements in rev-vdW-DF2, for the relaxed crystal, in its magnetic order."], "structure": {"origin_choice": 2, "cell": {"a": 10.269}, "sites": [["Hg", "8a", 0.125, 0.125, 0.125], ["Cr", "16d", 0.5, 0.5, 0.5], ["S", "32e", 0.2666, 0.2666, 0.2666]], "relaxed_in": "rev-vdW-DF2", "starting_structure": "a calculated one from the Materials Project"}, "values": {"lowest_optical_vibration_at_Γ_in_cm⁻¹": 63, "highest_vibration_at_Γ_without_the_longitudinal_shift_in_cm⁻¹": 370}, "notes_on_the_results": {"notes": ["Optical vibrations at Γ in cm⁻¹, each with the element that has the largest share of its kinetic energy: 63 (×3, 97% Hg), 71 (×3, 47% Hg), 122 (×3, 56% Cr), 196 (×2, 75% Cr), 227 (×3, 64% Cr), 229 (×3, 100% S), 246 (×2, 100% S), 261 (×3, 99% S), 288 (×3, 56% S), 289 (×2, 75% S), 296 (85% Cr), 312 (×3, 53% Cr), 324 (×3, 98% S), 346 (×3, 66% S), 365 (85% S), 370 (100% S).", "Each element's frequency in cm⁻¹, if one of its atoms moved in every primitive cell, all in step, with the other atoms held, as a root mean square over sites and directions: Hg 81, Cr 243 and S 272. The root mean square of all the frequencies at Γ, with the three acoustic ones as zero, is 245 cm⁻¹."]}, "run_times": {"this_calculation": ["VASP, rev-vdW-DF2 forces in one displaced cell for Γ phonons, 4 runs (14 atoms, 7×7×7 k-mesh, spin-polarised): 14 to 26 min each on 16 vCPUs, summing to 75 min."]}}